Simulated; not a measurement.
{"material": "Ag(111) on WSi₂(001) (molybdenum disilicide structure)", "family": "metal films on silicides and a germanide", "design": {"metal": "Ag(111)", "substrate": "WSi2(001)"}, "interface": "Ag(111) on WSi₂(001) (molybdenum disilicide structure)", "metal_structure": "fcc", "model": "A clean film on a clean face, at 0 K. It is strained to a common cell with at least six of its atoms to a layer, and never to a smaller one or a multiple of that, even where the two lattices match, so it usually meets the face at many different sites. The work of adhesion is the work to part them, or twice the metal's surface energy if that is less. The contact angle follows from it by the Young–Dupré equation.", "method": "r²SCAN+rVV10 with PAW at 450 eV, in the DFT code. The learned potential PET-MAD searched for the face's reconstruction and the film's placing, and DFT relaxed the lowest that it found, with the ceramic's lower half held and the film's outer layers rigid. There is no dipole correction. Each material's crystal and surface energy, and an insulator's band edges, were calculated once beforehand, and aren't among this design's timed runs.", "check_against_measurements": {"summary": "No measurement of wetting was found for these crystals, so the values are unchecked. On insulating oxides and halides, the same method's changes were 0.73 J/m² off, against 0.84 for predicting none.", "properties": {}}, "work_of_adhesion_J_per_m2": 2.18, "work_to_part_J_per_m2": 2.18, "work_to_part_before_sides_relax_J_per_m2": 2.24, "work_to_part_by_PET_MAD_J_per_m2": 1.55, "given_back_as_sides_relax_J_per_m2": {"film": 0.05, "ceramic": 0.01}, "contact_angle_degrees": 41, "metal_surface_energy_J_per_m2": 1.24, "ceramic_surface_energy_mean_of_both_faces_J_per_m2": 2.97, "first_layer_above_highest_ceramic_atom_angstrom": 2.18, "first_layer_to_nearest_ceramic_atom": {"Ag–Si": {"least_angstrom": 2.45, "mean_angstrom": 2.57, "film_atoms": 12, "film_atoms_near_the_least": 12, "near_means_within_angstrom": 0.35}, "Ag–W": {"least_angstrom": 3.36, "mean_angstrom": 3.7, "film_atoms": 12, "film_atoms_near_the_least": 8, "near_means_within_angstrom": 0.35}}, "in_the_top_angstrom_of_a_cell_of_the_bare_face": "1 Si", "area_angstrom2": 82.2, "film_principal_strains": [0.0225, -0.0685], "angle_as_laid_between_film_shortest_in_plane_bond_and_face_shortest_repeat_degrees": 5.7, "k_mesh": [4, 2, 1], "crystals": ["WSi₂ is indexed in I4/mmm, with a = 3.205 Å, c = 7.796 Å, as DFT relaxed it. It started from the Crystallography Open Database's entry 1532195, which PET-MAD relaxed first."], "structure_relaxed_by_PET_MAD": {"cell_angstrom": [[3.205, 6.411, 0.0], [-9.616, 6.411, 0.0], [0.0, 0.0, 30.742]], "elements": ["Si", "Si", "Si", "Si", "Si", "Si", "Si", "Si", "W", "W", "W", "W", "W", "W", "W", "W", "Si", "Si", "Si", "Si", "Si", "Si", "Si", "Si", "Si", "Si", "Si", "Si", "Si", "Si", "Si", "Si", "W", "W", "W", "W", "W", "W", "W", "W", "Si", "Si", "Si", "Si", "Si", "Si", "Si", "Si", "Si", "Si", "Si", "Si", "Si", "Si", "Si", "Si", "W", "W", "W", "W", "W", "W", "W", "W", "Si", "Si", "Si", "Si", "Si", "Si", "Si", "Si", "Ag", "Ag", "Ag", "Ag", "Ag", "Ag", "Ag", "Ag", "Ag", "Ag", "Ag", "Ag", "Ag", "Ag", "Ag", "Ag", "Ag", "Ag", "Ag", "Ag", "Ag", "Ag", "Ag", "Ag", "Ag", "Ag", "Ag", "Ag", "Ag", "Ag", "Ag", "Ag", "Ag", "Ag", "Ag", "Ag", "Ag", "Ag", "Ag", "Ag", "Ag", "Ag", "Ag", "Ag", "Ag", "Ag", "Ag", "Ag"], "positions_angstrom": [[-4.808, 8.013, 5.5], [-4.808, 11.219, 5.5], [-1.603, 4.808, 5.5], [-1.603, 8.013, 5.5], [-4.808, 4.808, 5.5], [-8.014, 8.013, 5.5], [1.602, 4.808, 5.5], [-1.603, 1.603, 5.5], [-6.411, 6.411, 6.761], [-6.411, 9.616, 6.761], [-3.206, 3.206, 6.761], [-3.206, 6.411, 6.761], [-3.206, 9.616, 6.761], [-0.0, 0.0, 6.761], [-0.0, 3.206, 6.761], [-0.0, 6.411, 6.761], [-4.808, 8.014, 8.028], [-4.808, 11.219, 8.028], [-1.603, 4.808, 8.028], [-1.603, 8.014, 8.028], [-4.808, 4.808, 8.028], [-8.014, 8.014, 8.028], [1.603, 4.808, 8.028], [-1.603, 1.603, 8.028], [-6.411, 6.411, 9.328], [-6.411, 9.616, 9.328], [-3.205, 3.206, 9.328], [-3.205, 6.411, 9.328], [-3.205, 9.616, 9.328], [-0.0, 0.0, 9.328], [0.0, 3.206, 9.328], [0.0, 6.411, 9.328], [-4.808, 8.014, 10.631], [-4.808, 11.219, 10.631], [-1.603, 4.808, 10.631], [-1.603, 8.014, 10.631], [-4.808, 4.808, 10.631], [-8.014, 8.014, 10.631], [1.603, 4.808, 10.631], [-1.603, 1.603, 10.631], [-6.41, 6.411, 11.926], [-6.41, 9.615, 11.926], [-3.204, 3.205, 11.922], [-3.203, 6.412, 11.926], [-3.204, 9.616, 11.927], [0.001, -0.002, 11.932], [0.002, 3.206, 11.93], [0.002, 6.412, 11.928], [-4.806, 8.008, 13.237], [-4.807, 11.218, 13.239], [-1.599, 4.808, 13.233], [-1.598, 8.013, 13.239], [-4.807, 4.809, 13.234], [-8.014, 8.01, 13.239], [1.603, 4.807, 13.243], [-1.6, 1.601, 13.239], [-6.412, 6.408, 14.498], [-6.409, 9.612, 14.498], [-3.207, 3.21, 14.491], [-3.202, 6.412, 14.497], [-3.204, 9.613, 14.496], [3.206, 6.41, 14.519], [-0.0, 3.207, 14.516], [-0.0, 6.413, 14.51], [-4.804, 8.013, 15.798], [-4.794, 11.204, 15.798], [-1.625, 4.802, 15.784], [-1.598, 8.014, 15.81], [-4.796, 4.806, 15.79], [-7.981, 8.024, 15.793], [1.626, 4.801, 15.805], [-1.647, 1.61, 15.792], [-2.029, 8.68, 18.204], [0.848, 12.462, 17.897], [0.589, 9.754, 17.759], [-4.41, 10.258, 18.127], [-1.504, 14.021, 18.261], [-1.739, 11.34, 18.268], [-6.827, 11.856, 18.02], [-3.874, 15.599, 17.945], [-4.103, 12.898, 17.788], [-9.271, 13.481, 17.912], [-6.334, 17.221, 17.863], [-6.543, 14.53, 17.875], [-0.905, 9.896, 20.532], [-1.194, 7.213, 20.478], [1.714, 10.969, 20.33], [-3.379, 11.547, 20.504], [-3.618, 8.874, 20.551], [-0.652, 12.595, 20.543], [-5.772, 13.119, 20.391], [-6.06, 10.446, 20.474], [-3.145, 14.198, 20.49], [-8.158, 14.714, 20.348], [-8.451, 12.045, 20.421], [-5.525, 15.792, 20.4], [0.128, 11.154, 22.889], [-0.139, 8.483, 22.889], [-0.406, 5.812, 22.889], [-2.276, 12.757, 22.889], [-2.543, 10.086, 22.889], [-2.81, 7.415, 22.889], [-4.68, 14.36, 22.889], [-4.947, 11.689, 22.889], [-5.214, 9.017, 22.889], [-7.084, 15.962, 22.889], [-7.351, 13.291, 22.889], [-7.619, 10.62, 22.889], [-1.831, 8.661, 25.242], [1.107, 12.401, 25.242], [0.84, 9.73, 25.242], [-4.235, 10.264, 25.242], [-1.297, 14.004, 25.242], [-1.564, 11.332, 25.242], [-6.639, 11.867, 25.242], [-3.701, 15.606, 25.242], [-3.968, 12.935, 25.242], [-9.043, 13.469, 25.242], [-6.105, 17.209, 25.242], [-6.372, 14.538, 25.242]]}, "structure_relaxed_by_DFT": {"cell_angstrom": [[3.205, 6.411, 0.0], [-9.616, 6.411, 0.0], [0.0, 0.0, 30.742]], "elements": ["Si", "Si", "Si", "Si", "Si", "Si", "Si", "Si", "W", "W", "W", "W", "W", "W", "W", "W", "Si", "Si", "Si", "Si", "Si", "Si", "Si", "Si", "Si", "Si", "Si", "Si", "Si", "Si", "Si", "Si", "W", "W", "W", "W", "W", "W", "W", "W", "Si", "Si", "Si", "Si", "Si", "Si", "Si", "Si", "Si", "Si", "Si", "Si", "Si", "Si", "Si", "Si", "W", "W", "W", "W", "W", "W", "W", "W", "Si", "Si", "Si", "Si", "Si", "Si", "Si", "Si", "Ag", "Ag", "Ag", "Ag", "Ag", "Ag", "Ag", "Ag", "Ag", "Ag", "Ag", "Ag", "Ag", "Ag", "Ag", "Ag", "Ag", "Ag", "Ag", "Ag", "Ag", "Ag", "Ag", "Ag", "Ag", "Ag", "Ag", "Ag", "Ag", "Ag", "Ag", "Ag", "Ag", "Ag", "Ag", "Ag", "Ag", "Ag", "Ag", "Ag", "Ag", "Ag", "Ag", "Ag", "Ag", "Ag", "Ag", "Ag"], "positions_angstrom": [[-4.808, 8.013, 5.5], [-4.808, 11.219, 5.5], [-1.603, 4.808, 5.5], [-1.603, 8.013, 5.5], [-4.808, 4.808, 5.5], [-8.014, 8.013, 5.5], [1.602, 4.808, 5.5], [-1.603, 1.603, 5.5], [-6.411, 6.411, 6.761], [-6.411, 9.616, 6.761], [-3.206, 3.206, 6.761], [-3.206, 6.411, 6.761], [-3.206, 9.616, 6.761], [-0.0, 0.0, 6.761], [-0.0, 3.206, 6.761], [-0.0, 6.411, 6.761], [-4.808, 8.014, 8.028], [-4.808, 11.219, 8.028], [-1.603, 4.808, 8.028], [-1.603, 8.014, 8.028], [-4.808, 4.808, 8.028], [-8.014, 8.014, 8.028], [1.603, 4.808, 8.028], [-1.603, 1.603, 8.028], [-6.411, 6.411, 9.328], [-6.411, 9.616, 9.328], [-3.205, 3.206, 9.328], [-3.205, 6.411, 9.328], [-3.205, 9.616, 9.328], [0.0, 0.0, 9.328], [0.0, 3.206, 9.328], [0.0, 6.411, 9.328], [-4.808, 8.014, 10.631], [-4.808, 11.219, 10.631], [-1.603, 4.808, 10.631], [-1.603, 8.014, 10.631], [-4.808, 4.808, 10.631], [-8.014, 8.014, 10.631], [1.603, 4.808, 10.631], [-1.603, 1.603, 10.631], [-6.414, 6.411, 11.942], [-6.412, 9.615, 11.94], [-3.206, 3.206, 11.936], [-3.204, 6.412, 11.941], [-3.207, 9.617, 11.945], [-0.001, -0.003, 11.943], [-0.001, 3.206, 11.942], [-0.0, 6.413, 11.938], [-4.807, 8.011, 13.241], [-4.81, 11.217, 13.244], [-1.604, 4.81, 13.236], [-1.603, 8.018, 13.239], [-4.811, 4.813, 13.238], [-8.018, 8.01, 13.24], [1.6, 4.805, 13.241], [-1.603, 1.603, 13.239], [-6.417, 6.41, 14.519], [-6.416, 9.611, 14.511], [-3.206, 3.21, 14.505], [-3.201, 6.414, 14.515], [-3.204, 9.616, 14.52], [3.197, 6.41, 14.529], [-0.004, 3.204, 14.532], [0.0, 6.41, 14.514], [-4.813, 8.025, 15.808], [-4.818, 11.228, 15.81], [-1.62, 4.801, 15.794], [-1.578, 7.99, 15.813], [-4.79, 4.802, 15.802], [-7.995, 8.024, 15.798], [1.612, 4.796, 15.805], [-1.662, 1.612, 15.798], [-2.051, 8.694, 18.153], [0.867, 12.445, 17.944], [0.611, 9.744, 17.805], [-4.419, 10.239, 18.095], [-1.507, 14.0, 18.226], [-1.758, 11.344, 18.243], [-6.81, 11.876, 17.971], [-3.879, 15.614, 17.942], [-4.132, 12.91, 17.857], [-9.277, 13.472, 17.906], [-6.322, 17.213, 17.892], [-6.548, 14.542, 17.888], [-0.901, 9.903, 20.468], [-1.188, 7.224, 20.412], [1.724, 10.97, 20.325], [-3.379, 11.542, 20.461], [-3.609, 8.868, 20.492], [-0.644, 12.594, 20.49], [-5.765, 13.127, 20.367], [-6.053, 10.456, 20.423], [-3.132, 14.202, 20.442], [-8.154, 14.715, 20.321], [-8.435, 12.05, 20.37], [-5.508, 15.797, 20.375], [0.132, 11.154, 22.806], [-0.135, 8.483, 22.806], [-0.403, 5.812, 22.806], [-2.272, 12.757, 22.806], [-2.54, 10.086, 22.806], [-2.807, 7.415, 22.806], [-4.676, 14.36, 22.806], [-4.944, 11.688, 22.806], [-5.211, 9.017, 22.806], [-7.08, 15.962, 22.806], [-7.348, 13.291, 22.806], [-7.615, 10.62, 22.806], [-1.827, 8.661, 25.159], [1.111, 12.401, 25.159], [0.844, 9.73, 25.159], [-4.231, 10.264, 25.159], [-1.293, 14.004, 25.159], [-1.56, 11.332, 25.159], [-6.635, 11.867, 25.159], [-3.697, 15.606, 25.159], [-3.964, 12.935, 25.159], [-9.039, 13.469, 25.159], [-6.101, 17.209, 25.159], [-6.368, 14.538, 25.159]]}, "run_times": ["search of a film's placings with PET-MAD (120 atoms): 55 s on 16 vCPUs (Intel Xeon).", "r²SCAN+rVV10 relaxation of a slab, 5 runs (48 to 120 atoms): 28 to 301 s each on 16 vCPUs (AMD EPYC, Intel Xeon)."]}